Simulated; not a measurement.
{"formula": "Sc3NiRh2Ga3", "space_group": "P-62m", "property": "orbital make-up of the electronic states", "method": {"name": "r²SCAN, with Löwdin's projections of the states", "program": "our DFT code", "known_error": "In our tests on 61 crystals, our DFT code and VASP agreed within 0.05 eV on a centre and 1 point on a share nine times in ten, but another choice of orbitals often changes a share by 10 to 60% of itself, and typically moves a centre by 0.1 eV, or by 0.3 for an early metal's d and 0.7 for a metal's p."}, "notes": ["Our DFT code projects the states on free atoms' orbitals, made orthogonal by Löwdin's method, and our own script averages over energy, so counts and shares are approximate.", "A shell's centre is the mean energy of the middle 80% of its filled states, over all its element's atoms, and its marks are the means around their 10% and 90% points. Its count includes its share of the bonds, so a formally empty shell has one too.", "Energies are from the Fermi level, and states are counted down to −12 eV, or −17 for Sc 3d, Ga 4s and Ga 4p. A shell may have gaps between its marks, so its centre is a mean and needn't be a level. Weight in a distant band can pull a mark far out, and the centre too.", "Densities of states are of both spins, and are converged to about 5%, except beside narrow peaks and in dips. Those at the Fermi level are averaged over about 0.1 eV, so beside a steep edge they take in its tail.", "The rest of the states lies in shells that aren't named, such as most elements' outer s, or in no orbital, as between the atoms. Most metals' empty p shells aren't projected on, so their neighbours' counts and shares take in part of that weight.", "The d shell of Sc is wide enough to take in part of the neighbours' states, so its weight in the filled states and at the Fermi level can be too high."], "structure": {"cell": {"a": 7.041, "c": 3.392}, "sites": [["Sc", "3f", 0.4011, 0, 0], ["Ni", "1a", 0, 0, 0], ["Rh", "2d", "1/3", "2/3", 0.5], ["Ga", "3g", 0.7456, 0, 0.5]], "relaxed_in": "r²SCAN", "starting_structure": "a calculated one from the Open Quantum Materials Database"}, "values": {"filled_shells": {"Sc 3d": {"electrons_per_atom": 1.8, "centre_eV": -2.26, "lower_mark_eV": -5.2, "upper_mark_eV": -0.4}, "Ni 3d": {"electrons_per_atom": 8.9, "centre_eV": -2.03, "lower_mark_eV": -3.2, "upper_mark_eV": -1.1}, "Rh 4d": {"electrons_per_atom": 8.4, "centre_eV": -2.7, "lower_mark_eV": -3.8, "upper_mark_eV": -1.4}, "Ga 4s": {"electrons_per_atom": 1.2, "centre_eV": -6.66, "lower_mark_eV": -8.9, "upper_mark_eV": -2.3}, "Ga 4p": {"electrons_per_atom": 2.4, "centre_eV": -2.93, "lower_mark_eV": -6.2, "upper_mark_eV": -0.5}}, "states_at_the_fermi_level_per_eV_per_atom": 0.53, "mean_states_per_eV_per_atom_in_ranges_from_the_fermi_level": {"−1.5 to 0 eV": 0.6, "−0.3 to 0 eV": 0.53, "0 to 0.3 eV": 0.69, "0 to 1.5 eV": 0.43}, "shares_at_the_fermi_level_percent": {"Sc 3d": 35, "Ga 4p": 33, "Rh 4d": 13, "Ni 3d": 10, "Ga 4s": 2, "the rest": 7}, "states_at_the_fermi_level_per_eV_per_atom_of_its_element": {"Sc 3d": 0.56, "Ni 3d": 0.47, "Rh 4d": 0.3, "Ga 4s": 0.031, "Ga 4p": 0.53}}, "ground_state": {"method": "r²SCAN", "program": "our DFT code", "energy_above_hull_meV_per_atom": 22, "magnetic_order": "none"}, "notes_on_the_results": {"notes": ["Within 1.5 eV of the Fermi level the density of states, per eV and atom and averaged over about 0.1 eV, is highest (0.72) at +0.15 eV. Within 1.5 eV of the Fermi level it is lowest (0.23) at +1.10 eV."]}, "run_times": {"this_property": ["Our DFT code, r²SCAN single point with density of states (9 atoms, 396 k-points, 2,299-point k-mesh for the density of states): 22 s on 16 vCPUs (AMD EPYC)."]}}